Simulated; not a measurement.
{"formula": "CuInS2", "space_group": "P-4m2", "property": "doping limits", "method": {"name": "r²SCAN supercells of the charged native defects, at one k-point, corrected for their size, and set against HSE06's band edges, with the energies of some that come near setting a limit from a larger supercell of 96 atoms", "program": "VASP 6.6.1, with our DFT code for the band edges and the permittivity, and pydefect 0.10.1 for the correction", "known_error": "Where two crystals' limits differed by 0.75 eV or more, the one with the lower value had reached the higher measured carrier density in 26 of 26 p-type pairs, mostly against three oxides, and 36 of 47 n-type ones, and in wide gaps the limits can be too hopeful by 0.7 eV or more."}, "notes": ["A limit is the Fermi level at which the first of these native defects costs nothing, and says nothing of whether a dopant dissolves or is shallow.", "The remaining notes are on the crystal's structure and ground state.", "r²SCAN puts Cu's and Ag's filled d levels too high, so such a compound's gap is typically 0.6 to 1.1 eV too narrow, and can close."], "caution": "Some of these results are doubtful; see the notes after them.", "values": {"host_band_gap_eV": 1.12, "p_type_limit_above_valence_band_eV": -0.15, "n_type_limit_below_conduction_band_eV": -0.3, "growth_for_these_limits": "the best for each doping"}, "structure": {"cell": {"a": 3.932, "c": 5.49}, "sites": [["Cu", "1a", 0, 0, 0], ["In", "1c", 0.5, 0.5, 0.5], ["S", "2g", 0, 0.5, 0.2222]], "relaxed_in": "r²SCAN", "starting_structure": "a calculated one from the Open Quantum Materials Database"}, "ground_state": {"method": "r²SCAN", "program": "our DFT code", "energy_above_hull_meV_per_atom": 0, "magnetic_order": "none"}, "notes_on_the_results": {"notes": ["The limits are from vacancies of Cu, In and S; interstitial Cu, In and S; the antisites S on Cu, S on In, Cu on S, In on S, In on Cu and Cu on In. Net charges are in brackets, with any spin. With its electrons paired, each is taken at its usual charges, or, if it has none, at growing charges of both signs, up to one that is too great for it, and beyond 4 only as far as its ions' full charges lead. Unpaired electrons are tried where one of those states has a level for them. A listed state needn't be the defect's stable one anywhere in the gap, and at a high charge may include carriers that the host traps beside it. The supercell has 48 atoms, and its images lie 10.4 Å apart. There, at one mean-value k-point, away from Γ, VASP relaxed 62 defect structures with PBEsol, and then, with r²SCAN, each defect's best at each charge that it held. A relaxation stops, often at its first step in the second functional, once it is predicted to gain under 4 meV more in the first or 8 meV in the second, and that gain is counted. One that runs out of steps may have up to 50 meV left. The size correction (after Kumagai and Oba) uses a static permittivity of 11.7 to 12.3 by axis. Across a direct gap of only 0.32 eV that permittivity may be too large, and so the correction too small.", "Aligned by the mean electrostatic potential, HSE06's valence-band top lies 0.68 eV below r²SCAN's, and its conduction-band bottom 0.10 eV above r²SCAN's, whose gap is 0.34 eV with the supercell's settings. The chemical potentials are bounded by the crystal's competing phases, calculated in our DFT code with r²SCAN at 0 K. Any lower form of its own formula is ignored.", "With r²SCAN, VASP also relaxed the defects that come within 0.2 eV of setting a limit in a larger supercell, of 96 atoms whose images lie 13.5 Å apart, and corrected them likewise. That changed their energies by +0.02 eV for In on Cu (2+), +0.02 eV for the Cu vacancy (−) and −0.03 eV for Cu on In (2−). The results include those changes, while the structures and the other defects' energies are the first cell's. The first cell alone gave a p-type limit of −0.14 eV and an n-type limit of −0.28 eV. In our tests, doubling the cell once more moved such defects' pinning levels by 0.03 eV on average, either way, and by 0.16 at most.", "p-type limit: −0.15 eV, counted from the valence-band top into the gap, and so inside the band. Only with the Fermi level there would In on Cu (2+) cost nothing. By HSE06's edges that is too near the edge to tell whether p-type doping is hindered. This is in the growth that favours p-type doping most, with chemical potentials, counted from the elements at 0 K, of −0.58 eV for Cu, −1.84 eV for In and −0.07 eV for S, in equilibrium with solid Cu₂InS₃ from Alexandria and solid CuIn₅S₈ from the Materials Project. The limit depends on how stable solid Cu₂InS₃ really is, for which only a predicted structure was used.", "In that growth, with the Fermi level at the valence-band top, the formation energies, in the order in which the donors would pin it, are 0.30 eV for In on Cu (2+), 1.13 eV for interstitial Cu (+), 3.41 eV for interstitial In (3+), 4.96 eV for In on S (3+), 1.71 eV for In on Cu (+, spin 1/2), 1.79 eV for S on In (+), 1.94 eV for S on Cu (+), 3.99 eV for interstitial In (2+, spin 1/2), 2.80 eV for Cu on S (+), 3.61 eV for interstitial In (+) and 3.72 eV for In on S (+). Where a defect costs more at a greater charge, by these energies it never takes that charge with the Fermi level in the gap. In on Cu (2+) has 4 S at 2.49 Å, where Cu had 4 S at 2.31 Å.", "n-type limit: −0.30 eV, counted from the conduction-band bottom into the gap, and so inside the band. Only with the Fermi level there would the Cu vacancy (−) cost nothing. By HSE06's edges that is too near the edge to tell whether n-type doping is hindered. This is in the growth that favours n-type doping most, with chemical potentials, counted from the elements at 0 K, of 0.00 eV for Cu, −0.25 eV for In and −1.15 eV for S, in equilibrium with elemental Cu and solid InS from the Materials Project.", "In that growth, with the Fermi level at the conduction-band bottom, the formation energies, in the order in which the acceptors would pin it, are 0.30 eV for the Cu vacancy (−), 0.90 eV for Cu on In (2−), 0.79 eV for Cu on In (−, spin 1/2), 2.57 eV for the In vacancy (3−), 2.00 eV for the S vacancy (2−), 3.88 eV for Cu on S (3−), 1.36 eV for the S vacancy (−, spin 1/2), 2.93 eV for the In vacancy (2−, spin 1/2), 3.99 eV for interstitial S (2−), 2.16 eV for In on S (−), 2.20 eV for Cu on S (−) and 3.42 eV for interstitial S (−, spin 1/2). Where a defect costs more at a greater charge, by these energies it never takes that charge with the Fermi level in the gap. Around the Cu vacancy (−), its 4 nearest S (at first 2.31 Å away) move about 0.05 Å inwards.", "The S vacancy (2+), the S vacancy (+), S on Cu (3+), S on Cu (2+), S on In (3+), S on In (2+), Cu on S (3+), Cu on S (2+), In on S (5+), In on S (2+) and In on S (4+) are left out, since each doesn't hold that charge here, and takes electrons from the valence band or from distant atoms. Cu on S (2−), In on S (3−) and In on S (2−) are left out, since each doesn't hold that charge here, and gives electrons to the conduction band or to distant atoms. Whether a defect holds a charge was tested only in PBEsol or r²SCAN, so a state that is left out might be held with the Fermi level between r²SCAN's band edge and HSE06's. Both limits lie beyond r²SCAN's own band edges, so such a state could pin the Fermi level sooner. A hole or an electron in a wide orbital that is made of a band's own states is taken to move with that band's edge from r²SCAN to HSE06. The formation energies above include that change, which is 1.36 eV for In on S (3+), 0.10 eV for In on Cu (+, spin 1/2) and 0.68 eV for the In vacancy (2−, spin 1/2).", "Another form of this crystal is 1 meV per atom lower, so this one may be unstable to a distortion that this supercell can't hold."]}, "run_times": {"this_property": ["Our DFT code, r²SCAN single point (4 atoms, 96 k-points): 11 s on 4 vCPUs (AMD EPYC 7R43).", "Our DFT code, HSE06 single point with band energies (4 atoms, 245 k-points, bands at 4 k-points): 37 s on 16 vCPUs (AMD EPYC).", "Our DFT code, r²SCAN single point with band energies (4 atoms, 216 k-points, bands at 4 k-points): 7 s on 4 vCPUs (AMD EPYC).", "Our DFT code, r²SCAN DFPT Γ-point phonons, permittivity and Born charges with their ground state (4 atoms, 490 k-points, 5,415-point k-mesh for the density and further k-points of its own for the field's response): 2.0 min on 4 vCPUs (Intel Xeon Platinum 8488C).", "pydefect, finite-size charge corrections, 88 runs: 2 to 4 s each on 4 vCPUs, summing to 3.4 min.", "Its runs, timed or not, include those on the perfect crystal, and any on an element, but not those behind its hull of competing phases."]}}